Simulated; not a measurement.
{"material": "amorphous SiO₂/largely crystalline HfO₂ with an oxide layer of V, at 10.9×10¹⁴ cations/cm²", "family": "thinner and thicker dipole layers between amorphous silica and largely crystalline hafnia", "design": {"dopant": "V", "codopant": null, "share": 50, "cations": 12}, "added_cations_1e14_per_cm2": {"V": 10.88}, "method": "Learned potentials made this structure. NEP89 quenched the two films, and PET-MAD relaxed them, and then, with every mass set to 25 u, melted the middle of the stack at 5000 K, held it at 3200 K for 4.5 ps, cooled it to 1400 K in 9 ps and then to 100 K, and relaxed it. r²SCAN at 500 eV (PAW, Γ point, dipole correction) then relaxed it for up to 12 steps, towards 0.12 eV/Å. Atoms tagged 0 stayed where the potentials put them, and those tagged 2 moved as one body. The undoped stacks' and crystalline oxides' values were calculated beforehand in the DFT code, with the same PAW files. A threshold shift is the vacuum step of a blank, which is the same stack with a layer of HfO₂, less this stack's. Each film's order is measured by the strongest Bragg peak of its outermost 12 cations, which is 1 in a perfect crystal. With only that many atoms, even a glass has a sizeable peak by chance. They are mostly atoms that are held during the melt, so either film can be less ordered nearer the layer. A cell counts only if a chain of bonds to oxygen joins the silica to the hafnia. By our own rule, a bond is within 1.25 times the sum of two covalent radii, or 3.1 Å for Ag, Cd, Hg, Tl, Pb, Bi and Po. This test wasn't applied to the blank's cells, or to those of the check against measurements. The blank's layer has as many cations as this one. What HSE06 adds to the blank is taken from a blank with eight.", "check_against_measurements": "At this dose the method failed its check. With La, Al and Y, mean shifts from the blank were 0.37 V off, where predicting no shift gives 0.29, though the three came out in the measured order. From the stack with no layer, which wasn't the check's zero, they were 0.20 V off. The measured values were interpolated or scaled from other doses, and the other elements and quantities are unchecked at this one. No measured shift was compared for V.", "limits": "There is no silicon channel, gate metal or fixed charge, and the layer was put at the interface by hand. The potentials have no explicit long-range electrostatics. PET-MAD's energies favour large dipoles more than r²SCAN's do, so it probably exaggerates differences between layers. The slab's free faces can set its gap. The melt's height is fixed by an assumed volume for each oxide, which the added thickness mostly repeats.", "zero_of_the_shifts": "The blank only adds HfO₂ to HfO₂, which should shift nothing, yet its vacuum step lies 0.41 ± 0.05 V from that of the stack with no layer, for an unknown cause. So the zero of these shifts is unsure by about that much, and those from the blank were mostly more negative than the measured ones.", "threshold_shift_of_all_cells_V": {"mean": -0.652, "standard_error": 0.079, "cells": 111, "mean_from_the_stack_with_no_layer": -0.259}, "r2SCAN": {"vacuum_step_hafnia_less_silica_eV": -0.974, "slab_gap_eV": 1.712, "highest_filled_state_shares": {"O": 0.95, "Si": 0.0, "Hf": 0.05, "V": 0.0}, "lowest_empty_state_shares": {"O": 0.24, "Si": 0.0, "Hf": 0.01, "V": 0.74}, "threshold_shift_V": -0.591, "largest_force_left_eV_per_angstrom": 0.925, "dopants": {"V": {"effective_coordination_number": 3.97, "oxygen_bond_angstrom": 1.728, "share_of_its_oxygens_on_Si": 0.21, "share_of_its_oxygens_on_Hf": 0.26}}, "strongest_Bragg_peak_of_the_outermost": {"Hf": 1.0, "Si": 0.56}, "fewest_bonds_to_cut_to_part_the_films": 5, "Si_O_Si_bridges": 44, "oxygens_on_one_Si": 8, "O_O_bonds": 0}, "structure_from_the_learned_potentials": {"cell_angstrom": [10.5, 10.5, 32.0], "elements": "O O O O O O Si O O O O O Si Si O O Si O O Si O O Si Si O O O Si O Si Si O O O O O Si O O O Si O O Si Si Si O Si Si Si Si Si O O Si Si O O O O O Si O O Si O O O O O O O Hf O Hf Hf O Hf Hf Hf O Hf O O O O O O O Hf Hf O Hf Hf O O O O Hf O O O Hf O O O O Hf O O O O O Hf O O O Hf Hf Hf O Hf O O O Hf Hf O O O O O O O O O O Hf Hf O O O Hf O O O V O O V O O V O O O V O O O O O O O O O V V O O O O V O O O O O V O V O V V O V", "tags": "110111010000111101000011111101010110011010100010111110011111100110000001211121212222122121212111212211212112111221112111122221221122122221211122111111111111111111111111111111111111111111", "positions_angstrom": [[0.746, 0.337, 13.856], [5.104, 4.827, 13.61], [5.738, 10.232, 6.46], [2.416, 9.682, 10.373], [2.713, 5.236, 13.012], [4.432, 0.972, 10.865], [6.43, 6.566, 7.688], [9.729, 5.38, 12.23], [1.25, 0.537, 7.573], [0.655, 1.933, 5.453], [3.642, 8.702, 6.898], [6.142, 5.999, 9.21], [6.64, 4.482, 13.163], [4.918, 6.46, 10.161], [10.049, 1.286, 9.233], [6.086, 9.633, 11.466], [0.728, 7.141, 8.089], [2.207, 1.726, 9.674], [9.621, 7.134, 5.542], [8.644, 1.46, 8.427], [10.139, 5.967, 7.846], [3.02, 0.403, 5.78], [0.751, 3.815, 14.663], [9.449, 8.5, 12.849], [8.143, 8.092, 11.947], [9.425, 3.082, 11.19], [0.857, 7.575, 9.627], [2.502, 5.625, 11.467], [0.461, 9.756, 5.347], [6.54, 8.256, 12.15], [0.999, 1.764, 8.61], [3.883, 5.311, 10.661], [2.16, 6.698, 7.437], [1.289, 4.676, 10.89], [6.969, 4.104, 11.588], [4.944, 6.432, 6.974], [1.363, 0.512, 5.956], [7.785, 2.61, 9.257], [9.798, 7.29, 13.871], [7.773, 0.113, 8.201], [3.286, 0.488, 9.806], [8.379, 9.39, 6.031], [7.553, 9.593, 16.773], [7.14, 9.61, 7.088], [4.124, 10.233, 6.837], [3.674, 7.267, 7.609], [7.13, 1.523, 11.42], [10.28, 2.947, 6.437], [1.451, 8.425, 10.866], [9.26, 5.786, 13.723], [6.327, 1.768, 14.501], [7.83, 2.883, 10.863], [5.716, 0.081, 18.961], [0.056, 8.493, 7.494], [9.87, 8.713, 6.041], [5.781, 0.683, 11.731], [0.205, 8.861, 11.859], [2.31, 7.246, 11.593], [6.939, 3.153, 14.008], [0.491, 2.497, 15.576], [8.874, 9.576, 13.943], [9.252, 5.818, 6.49], [8.962, 2.128, 6.975], [5.628, 7.113, 11.458], [0.059, 4.07, 11.804], [9.746, 4.379, 5.846], [3.961, 7.389, 9.204], [6.796, 8.162, 7.751], [7.65, 5.815, 6.896], [4.055, 0.388, 8.331], [0.745, 3.134, 7.753], [0.73, 3.352, 13.095], [5.189, 6.715, 25.123], [7.69, 1.133, 15.095], [5.3, 0.37, 21.184], [8.625, 5.716, 21.277], [5.189, 2.831, 26.596], [6.978, 8.301, 22.53], [3.439, 4.127, 26.226], [1.585, 0.385, 21.274], [1.689, 2.832, 26.598], [6.94, 9.378, 26.223], [10.439, 0.348, 24.838], [6.939, 2.878, 24.641], [5.315, 9.514, 22.692], [5.192, 8.084, 26.594], [5.189, 0.024, 26.648], [4.394, 3.413, 18.562], [3.437, 2.877, 24.641], [1.776, 5.818, 21.299], [3.439, 9.378, 26.223], [6.995, 9.584, 20.788], [6.937, 4.128, 26.226], [10.441, 3.091, 22.5], [5.061, 1.709, 22.823], [4.359, 5.056, 16.232], [3.439, 0.35, 24.834], [10.479, 4.394, 20.705], [8.687, 6.714, 25.124], [10.443, 8.128, 24.637], [1.629, 4.262, 22.699], [8.711, 1.723, 22.988], [10.44, 9.375, 26.225], [1.767, 1.722, 22.903], [3.44, 5.6, 24.837], [6.871, 4.48, 20.955], [6.979, 1.645, 21.085], [1.689, 6.714, 25.122], [10.409, 1.712, 21.059], [9.409, 3.036, 18.441], [8.735, 4.234, 22.663], [8.69, 8.083, 26.595], [8.689, 0.024, 26.653], [6.924, 3.109, 22.47], [6.95, 6.925, 21.078], [1.646, 3.248, 18.81], [10.44, 2.875, 24.644], [8.749, 0.451, 21.272], [10.426, 8.339, 22.527], [3.432, 3.165, 22.503], [8.881, 5.643, 19.14], [5.19, 1.464, 25.123], [3.44, 8.127, 24.639], [1.689, 5.273, 26.649], [5.189, 5.274, 26.65], [5.172, 5.724, 21.31], [1.689, 1.464, 25.125], [8.69, 2.833, 26.598], [0.552, 8.378, 18.13], [2.827, 1.476, 14.899], [8.686, 5.273, 26.652], [6.938, 5.6, 24.836], [3.394, 1.945, 20.657], [6.943, 8.128, 24.638], [1.689, 8.082, 26.593], [6.942, 0.352, 24.836], [1.69, 0.023, 26.651], [3.463, 8.459, 22.548], [10.438, 4.128, 26.228], [1.708, 6.998, 23.006], [5.223, 6.977, 22.996], [8.655, 6.961, 23.001], [8.691, 1.465, 25.127], [10.437, 5.6, 24.838], [10.003, 4.846, 14.804], [10.408, 6.877, 21.16], [8.518, 10.211, 15.566], [0.222, 5.16, 17.416], [3.457, 9.965, 21.095], [1.146, 6.68, 17.815], [7.211, 7.899, 18.664], [8.47, 0.174, 19.109], [3.632, 5.288, 14.52], [5.85, 7.382, 16.288], [2.262, 6.822, 16.702], [1.661, 9.481, 22.775], [7.797, 6.419, 17.952], [3.454, 4.561, 21.014], [9.996, 0.134, 16.259], [4.545, 9.707, 15.619], [5.549, 0.96, 13.325], [6.169, 8.288, 13.738], [8.688, 6.794, 16.703], [1.67, 0.51, 19.158], [3.774, 7.03, 14.559], [2.034, 10.175, 16.352], [3.028, 2.387, 18.972], [5.084, 8.111, 15.111], [5.28, 1.838, 15.737], [6.767, 4.944, 17.527], [3.154, 8.898, 18.434], [4.871, 5.97, 19.022], [3.855, 0.81, 16.007], [5.178, 4.254, 22.803], [8.656, 9.506, 22.731], [2.195, 4.381, 15.175], [10.435, 9.702, 20.978], [3.522, 1.312, 17.607], [7.146, 9.723, 18.816], [7.634, 5.638, 13.72], [5.07, 4.881, 17.812], [1.807, 6.072, 19.244], [0.979, 0.816, 15.329], [1.806, 9.626, 18.07], [3.469, 7.076, 21.139], [10.328, 4.231, 18.854]]}, "structure_after_r2SCAN": {"cell_angstrom": [10.5, 10.5, 32.0], "elements": "O O O O O O Si O O O O O Si Si O O Si O O Si O O Si Si O O O Si O Si Si O O O O O Si O O O Si O O Si Si Si O Si Si Si Si Si O O Si Si O O O O O Si O O Si O O O O O O O Hf O Hf Hf O Hf Hf Hf O Hf O O O O O O O Hf Hf O Hf Hf O O O O Hf O O O Hf O O O O Hf O O O O O Hf O O O Hf Hf Hf O Hf O O O Hf Hf O O O O O O O O O O Hf Hf O O O Hf O O O V O O V O O V O O O V O O O O O O O O O V V O O O O V O O O O O V O V O V V O V", "tags": "110111010000111101000011111101010110011010100010111110011111100110000001211121212222122121212111212211212112111221112111122221221122122221211122111111111111111111111111111111111111111111", "positions_angstrom": [[1.121, -0.046, 13.729], [5.172, 4.823, 13.586], [5.738, 10.232, 6.46], [2.452, 9.695, 10.336], [2.684, 5.39, 13.099], [4.487, 0.927, 10.878], [6.43, 6.566, 7.688], [9.845, 5.304, 12.195], [1.25, 0.537, 7.573], [0.655, 1.933, 5.453], [3.642, 8.702, 6.898], [6.142, 5.999, 9.21], [6.723, 4.411, 13.249], [4.938, 6.479, 10.169], [10.053, 1.273, 9.221], [6.257, 9.638, 11.445], [0.728, 7.141, 8.089], [2.222, 1.733, 9.666], [9.621, 7.134, 5.542], [8.644, 1.46, 8.427], [10.139, 5.967, 7.846], [3.02, 0.403, 5.78], [0.994, 3.496, 14.438], [9.542, 8.363, 12.748], [8.245, 7.954, 11.838], [9.487, 3.086, 11.082], [0.902, 7.554, 9.613], [2.572, 5.664, 11.507], [0.461, 9.756, 5.347], [6.666, 8.232, 12.099], [0.999, 1.764, 8.61], [3.962, 5.314, 10.736], [2.16, 6.698, 7.437], [1.401, 4.718, 10.843], [7.06, 4.088, 11.66], [4.944, 6.432, 6.974], [1.363, 0.512, 5.956], [7.783, 2.611, 9.247], [9.897, 7.198, 13.823], [7.773, 0.113, 8.201], [3.318, 0.504, 9.809], [8.379, 9.39, 6.031], [7.872, 9.166, 16.535], [7.14, 9.61, 7.088], [4.124, 10.233, 6.837], [3.674, 7.267, 7.609], [7.176, 1.541, 11.422], [10.28, 2.947, 6.437], [1.526, 8.422, 10.818], [9.458, 5.649, 13.725], [6.437, 1.63, 14.546], [7.874, 2.894, 10.855], [6.086, -0.598, 18.744], [0.056, 8.493, 7.494], [9.87, 8.713, 6.041], [5.856, 0.66, 11.737], [0.27, 8.799, 11.786], [2.422, 7.288, 11.546], [6.961, 3.061, 14.088], [0.589, 2.158, 15.26], [9.029, 9.534, 13.761], [9.252, 5.818, 6.49], [8.962, 2.128, 6.975], [5.66, 7.164, 11.43], [0.168, 4.022, 11.687], [9.746, 4.379, 5.846], [3.961, 7.389, 9.204], [6.796, 8.162, 7.751], [7.65, 5.815, 6.896], [4.055, 0.388, 8.331], [0.745, 3.134, 7.753], [0.903, 3.156, 12.847], [5.609, 5.929, 24.839], [7.801, 0.942, 15.095], [5.669, -0.385, 20.919], [9.053, 4.941, 20.999], [5.609, 2.045, 26.313], [7.378, 7.541, 22.256], [3.859, 3.341, 25.943], [1.976, -0.443, 21.004], [2.109, 2.046, 26.315], [7.36, 8.592, 25.94], [10.859, -0.438, 24.554], [7.359, 2.091, 24.358], [5.708, 8.73, 22.418], [5.612, 7.297, 26.31], [5.609, -0.763, 26.365], [5.147, 2.956, 18.237], [3.857, 2.09, 24.358], [2.161, 5.059, 20.957], [3.859, 8.592, 25.94], [7.402, 8.848, 20.524], [7.357, 3.341, 25.942], [10.882, 2.313, 22.23], [5.475, 0.931, 22.59], [4.636, 4.802, 16.142], [3.859, -0.437, 24.551], [10.877, 3.644, 20.438], [9.107, 5.927, 24.84], [10.863, 7.342, 24.354], [2.112, 3.5, 22.327], [9.129, 0.969, 22.712], [10.86, 8.589, 25.942], [2.2, 0.951, 22.618], [3.86, 4.814, 24.553], [7.33, 3.709, 20.678], [7.366, 0.889, 20.856], [2.109, 5.927, 24.838], [10.83, 0.934, 20.806], [9.9, 2.262, 18.218], [9.176, 3.462, 22.388], [9.11, 7.296, 26.311], [9.109, -0.762, 26.37], [7.352, 2.345, 22.206], [7.376, 6.167, 20.78], [2.141, 2.736, 18.74], [10.86, 2.089, 24.36], [9.147, -0.311, 21.049], [10.824, 7.547, 22.267], [3.865, 2.356, 22.231], [9.36, 4.936, 18.856], [5.61, 0.678, 24.84], [3.86, 7.34, 24.356], [2.109, 4.487, 26.366], [5.609, 4.487, 26.367], [5.643, 4.973, 20.98], [2.109, 0.677, 24.842], [9.11, 2.047, 26.315], [0.845, 7.533, 17.666], [3.034, 1.238, 14.976], [9.106, 4.487, 26.369], [7.358, 4.813, 24.553], [3.911, 1.143, 20.428], [7.363, 7.342, 24.355], [2.109, 7.296, 26.309], [7.362, -0.435, 24.552], [2.11, -0.763, 26.368], [3.871, 7.649, 22.266], [10.858, 3.341, 25.944], [2.118, 6.191, 22.697], [5.65, 6.193, 22.691], [9.084, 6.179, 22.698], [9.111, 0.679, 24.843], [10.857, 4.814, 24.555], [10.396, 4.687, 14.639], [10.86, 6.113, 20.848], [8.726, 10.027, 15.421], [0.649, 4.378, 17.12], [3.853, 9.137, 20.81], [1.54, 5.931, 17.376], [7.767, 7.309, 18.398], [8.866, -0.449, 18.893], [3.669, 5.192, 14.572], [6.136, 7.078, 16.196], [2.457, 6.029, 16.022], [2.072, 8.675, 22.512], [8.37, 5.845, 17.69], [3.888, 3.633, 20.452], [10.257, -0.176, 16.087], [4.891, 9.568, 15.716], [5.636, 0.882, 13.341], [6.425, 8.239, 13.703], [9.273, 6.266, 16.465], [1.851, -0.57, 18.96], [4.068, 7.02, 14.562], [2.32, 9.837, 16.215], [3.703, 2.248, 19.024], [5.383, 7.951, 15.105], [5.43, 1.668, 15.82], [7.28, 4.547, 17.054], [3.47, 8.086, 17.936], [5.46, 5.474, 18.823], [4.075, 0.557, 16.1], [5.546, 3.496, 22.442], [9.033, 8.735, 22.507], [2.564, 3.763, 14.909], [10.788, 8.916, 20.772], [3.761, 0.946, 17.773], [7.55, 9.094, 18.599], [7.839, 5.452, 13.83], [5.61, 4.487, 17.516], [2.257, 5.446, 18.824], [1.261, 0.506, 15.187], [2.089, 8.842, 17.708], [3.88, 6.199, 20.88], [10.791, 3.486, 18.601]]}, "notes_on_the_results": {"note": "This is one small cell. Its step scatters from cell to cell by 0.6 to 1.2 V, depending on the layer, so only the mean of many is a prediction. A state's shares are as the DFT code divides it among the atoms, and another division would give other shares. In 27 of the 111 cells in the mean, cutting 3 bonds or fewer would part the two films. The other 84 have a mean shift of −0.61 ± 0.08 V."}, "run_times": ["melt and quench of 2 cells with the learned potential PET-MAD, 64 runs (186 atoms): 2,496 to 8,073 s each on 4 vCPUs (AMD EPYC, Intel Xeon).", "r²SCAN relaxation, 127 runs (186 atoms): 136 to 1,476 s each on 16 vCPUs (AMD EPYC, Intel Xeon).", "HSE06 single point, 4 runs (186 atoms): 783 to 1,793 s each on 16 vCPUs (AMD EPYC, Intel Xeon)."]}